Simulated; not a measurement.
{"series": "N on C in 4H-SiC", "what_changes": "the dopant's concentration, and with it the shape of its ordered array", "about": "These values are gathered from the members' own records, and the series may have further members that aren't given here. A pair of members is compared in the methods that have both. The methods disagree on it if two put it in opposite orders, each by more than any stated margin, and it's otherwise too close to tell if one is within that margin. Signs are counted likewise. A percentage is null where the mean size is within the margin. Agreement between methods doesn't show that they're right.", "quantities": [{"quantity": "free electrons for each dopant, with holes negative", "methods_and_checks": ["Plane-wave PAW calculations in VASP 6.6.1 (our patched build) of ordered supercells with the undoped lattice, on r²SCAN's structures (with rVV10 in a layered host), with no spin–orbit coupling. Our own script unfolds their bands onto the host's."], "members": [{"member": "0.781% of the C sites (3.8×10²⁰ cm⁻³)", "note": "It takes the site C 2b, beside 4 Si (hexagonal). Another site or form lies close, and the other methods might prefer it.", "r²SCAN": 1.0, "TASK": 1.0, "LAK": 1.0}, {"member": "1.56% of the C sites (7.6×10²⁰ cm⁻³)", "note": "It takes the site C 2a, beside 4 Si (quasi-cubic). Another site or form lies close, and the other methods might prefer it. In HSE06, r²SCAN, TASK and LAK its effect on the Fermi level is uncertain.", "HSE06": 1.0, "r²SCAN": 1.0, "TASK": 1.0, "LAK": 1.0}, {"member": "2.08% of the C sites (1.0×10²¹ cm⁻³)", "note": "It takes the site C 2a, beside 4 Si (quasi-cubic). Another site or form lies close, and the other methods might prefer it.", "HSE06": 1.0, "r²SCAN": 1.0, "TASK": 1.0, "LAK": 1.0}, {"member": "2.78% of the C sites (1.3×10²¹ cm⁻³)", "note": "It takes the site C 2b, beside 4 Si (hexagonal). Another site or form lies close, and the other methods might prefer it.", "HSE06": 1.0, "r²SCAN": 1.0, "TASK": 1.0, "LAK": 1.0}, {"member": "6.25% of the C sites (3.0×10²¹ cm⁻³)", "note": "It takes the site C 2a, beside 4 Si (quasi-cubic). Another site or form lies close, and the other methods might prefer it. In HSE06, r²SCAN, TASK and LAK a band edge isn't well defined.", "HSE06": 1.0, "r²SCAN": 1.0, "TASK": 1.0, "LAK": 1.0}], "agreement": {"margin": 0.15, "all methods": {"on_each_member's_sign": {"agree": 5, "disagree": 0}, "on_each_pair's_order": {"agree": 0, "disagree": 0, "too_close_to_tell": 10}}, "TASK against r²SCAN": {"on_each_member's_sign": {"agree": 5, "disagree": 0}, "on_each_pair's_order": {"agree": 0, "disagree": 0, "too_close_to_tell": 10}, "mean_difference": 0.0, "mean_absolute_difference_as_percent_of_the_mean_size": 0.0, "mean_absolute_difference_in_changes_between_members_as_percent_of_their_mean_size": null}, "LAK against r²SCAN": {"on_each_member's_sign": {"agree": 5, "disagree": 0}, "on_each_pair's_order": {"agree": 0, "disagree": 0, "too_close_to_tell": 10}, "mean_difference": 0.0, "mean_absolute_difference_as_percent_of_the_mean_size": 0.0, "mean_absolute_difference_in_changes_between_members_as_percent_of_their_mean_size": null}, "HSE06 against r²SCAN": {"on_each_member's_sign": {"agree": 4, "disagree": 0}, "on_each_pair's_order": {"agree": 0, "disagree": 0, "too_close_to_tell": 6}, "mean_difference": 0.0, "mean_absolute_difference_as_percent_of_the_mean_size": 0.0, "mean_absolute_difference_in_changes_between_members_as_percent_of_their_mean_size": null}}}, {"quantity": "the change in the gap between the host's band edges, at the undoped lattice, in eV", "methods_and_checks": ["Plane-wave PAW calculations in VASP 6.6.1 (our patched build) of ordered supercells with the undoped lattice, on r²SCAN's structures (with rVV10 in a layered host), with no spin–orbit coupling. Our own script unfolds their bands onto the host's. None of these functionals has the carriers' dynamical screening, which narrows a real doped crystal's gap, and only the hybrid has part of their exchange. The gap's narrowing by carriers missed our check: for Si in β-Ga₂O₃ and Zn in GaAs, HSE06 gave only about 12% of that inferred from measurements, and the meta-GGAs about 5%. For 11 isovalent dopants in tetrahedral hosts and In₂O₃, HSE06's change of gap, with the lattice free, always had the measured sign, and a median error of 0.02 eV, or 18% (15 to 34% in the meta-GGAs). It missed our check on the differences between one host's dopants. The array's shape matters. For 147 dopants in two shapes of cell, scaled to one concentration, r²SCAN's change of gap differed by a median of 0.012 eV (28% of it), and for one in ten by over 0.04 eV, or more than its own size. The edges are the host's own, at Γ and at M, and each is the mean of any states that the dopant splits, at one k-point of the cell. Its own states, a split-off one or another valley may lie further into the gap."], "members": [{"member": "0.781% of the C sites (3.8×10²⁰ cm⁻³)", "note": "It takes the site C 2b, beside 4 Si (hexagonal). Another site or form lies close, and the other methods might prefer it.", "r²SCAN": -0.007, "TASK": -0.013, "LAK": -0.015}, {"member": "1.56% of the C sites (7.6×10²⁰ cm⁻³)", "note": "It takes the site C 2a, beside 4 Si (quasi-cubic). Another site or form lies close, and the other methods might prefer it. In HSE06, r²SCAN, TASK and LAK its effect on the Fermi level is uncertain.", "HSE06": -0.075, "r²SCAN": -0.056, "TASK": -0.064, "LAK": -0.067}, {"member": "2.08% of the C sites (1.0×10²¹ cm⁻³)", "note": "It takes the site C 2a, beside 4 Si (quasi-cubic). Another site or form lies close, and the other methods might prefer it.", "HSE06": -0.066, "r²SCAN": -0.042, "TASK": -0.053, "LAK": -0.055}, {"member": "2.78% of the C sites (1.3×10²¹ cm⁻³)", "note": "It takes the site C 2b, beside 4 Si (hexagonal). Another site or form lies close, and the other methods might prefer it.", "HSE06": -0.003, "r²SCAN": 0.017, "TASK": -0.002, "LAK": -0.003}, {"member": "6.25% of the C sites (3.0×10²¹ cm⁻³)", "note": "It takes the site C 2a, beside 4 Si (quasi-cubic). Another site or form lies close, and the other methods might prefer it. In HSE06, r²SCAN, TASK and LAK a band edge isn't well defined."}], "agreement": {"margin": 0.01, "all methods": {"on_each_member's_sign": {"agree": 2, "disagree": 0, "too_close_to_tell": 2}, "on_each_pair's_order": {"agree": 5, "disagree": 0, "too_close_to_tell": 1}}, "TASK against r²SCAN": {"on_each_member's_sign": {"agree": 2, "disagree": 0, "too_close_to_tell": 2}, "on_each_pair's_order": {"agree": 6, "disagree": 0}, "mean_difference": -0.011, "mean_absolute_difference_as_percent_of_the_mean_size": 36.1, "mean_absolute_difference_in_changes_between_members_as_percent_of_their_mean_size": 16.5}, "LAK against r²SCAN": {"on_each_member's_sign": {"agree": 2, "disagree": 0, "too_close_to_tell": 2}, "on_each_pair's_order": {"agree": 6, "disagree": 0}, "mean_difference": -0.013, "mean_absolute_difference_as_percent_of_the_mean_size": 42.6, "mean_absolute_difference_in_changes_between_members_as_percent_of_their_mean_size": 15.0}, "HSE06 against r²SCAN": {"on_each_member's_sign": {"agree": 2, "disagree": 0, "too_close_to_tell": 1}, "on_each_pair's_order": {"agree": 2, "disagree": 0, "too_close_to_tell": 1}, "mean_difference": -0.021, "mean_absolute_difference_as_percent_of_the_mean_size": 54.8, "mean_absolute_difference_in_changes_between_members_as_percent_of_their_mean_size": 6.8}}}, {"quantity": "the change in the gap once the lattice is free, in eV", "methods_and_checks": ["Plane-wave PAW calculations in VASP 6.6.1 (our patched build) of ordered supercells with the undoped lattice, on r²SCAN's structures (with rVV10 in a layered host), with no spin–orbit coupling. Our own script unfolds their bands onto the host's. None of these functionals has the carriers' dynamical screening, which narrows a real doped crystal's gap, and only the hybrid has part of their exchange. The gap's narrowing by carriers missed our check: for Si in β-Ga₂O₃ and Zn in GaAs, HSE06 gave only about 12% of that inferred from measurements, and the meta-GGAs about 5%. For 11 isovalent dopants in tetrahedral hosts and In₂O₃, HSE06's change of gap, with the lattice free, always had the measured sign, and a median error of 0.02 eV, or 18% (15 to 34% in the meta-GGAs). It missed our check on the differences between one host's dopants. The array's shape matters. For 147 dopants in two shapes of cell, scaled to one concentration, r²SCAN's change of gap differed by a median of 0.012 eV (28% of it), and for one in ten by over 0.04 eV, or more than its own size. The edges are the host's own, at Γ and at M, and each is the mean of any states that the dopant splits, at one k-point of the cell. Its own states, a split-off one or another valley may lie further into the gap. To that is added the undoped host's change of gap, in r²SCAN, under the strain that would free the doped cell."], "members": [{"member": "0.781% of the C sites (3.8×10²⁰ cm⁻³)", "note": "It takes the site C 2b, beside 4 Si (hexagonal). Another site or form lies close, and the other methods might prefer it.", "r²SCAN": -0.007, "TASK": -0.013, "LAK": -0.014}, {"member": "1.56% of the C sites (7.6×10²⁰ cm⁻³)", "note": "It takes the site C 2a, beside 4 Si (quasi-cubic). Another site or form lies close, and the other methods might prefer it. In HSE06, r²SCAN, TASK and LAK its effect on the Fermi level is uncertain.", "HSE06": -0.076, "r²SCAN": -0.057, "TASK": -0.065, "LAK": -0.068}, {"member": "2.08% of the C sites (1.0×10²¹ cm⁻³)", "note": "It takes the site C 2a, beside 4 Si (quasi-cubic). Another site or form lies close, and the other methods might prefer it.", "HSE06": -0.068, "r²SCAN": -0.044, "TASK": -0.055, "LAK": -0.057}, {"member": "2.78% of the C sites (1.3×10²¹ cm⁻³)", "note": "It takes the site C 2b, beside 4 Si (hexagonal). Another site or form lies close, and the other methods might prefer it.", "HSE06": 0.001, "r²SCAN": 0.021, "TASK": 0.001, "LAK": 0.0}, {"member": "6.25% of the C sites (3.0×10²¹ cm⁻³)", "note": "It takes the site C 2a, beside 4 Si (quasi-cubic). Another site or form lies close, and the other methods might prefer it. In HSE06, r²SCAN, TASK and LAK a band edge isn't well defined."}], "agreement": {"margin": 0.01, "all methods": {"on_each_member's_sign": {"agree": 2, "disagree": 0, "too_close_to_tell": 2}, "on_each_pair's_order": {"agree": 5, "disagree": 0, "too_close_to_tell": 1}}, "TASK against r²SCAN": {"on_each_member's_sign": {"agree": 2, "disagree": 0, "too_close_to_tell": 2}, "on_each_pair's_order": {"agree": 5, "disagree": 0, "too_close_to_tell": 1}, "mean_difference": -0.0113, "mean_absolute_difference_as_percent_of_the_mean_size": 34.9, "mean_absolute_difference_in_changes_between_members_as_percent_of_their_mean_size": 16.6}, "LAK against r²SCAN": {"on_each_member's_sign": {"agree": 2, "disagree": 0, "too_close_to_tell": 2}, "on_each_pair's_order": {"agree": 6, "disagree": 0}, "mean_difference": -0.013, "mean_absolute_difference_as_percent_of_the_mean_size": 40.3, "mean_absolute_difference_in_changes_between_members_as_percent_of_their_mean_size": 16.2}, "HSE06 against r²SCAN": {"on_each_member's_sign": {"agree": 2, "disagree": 0, "too_close_to_tell": 1}, "on_each_pair's_order": {"agree": 2, "disagree": 0, "too_close_to_tell": 1}, "mean_difference": -0.021, "mean_absolute_difference_as_percent_of_the_mean_size": 51.6, "mean_absolute_difference_in_changes_between_members_as_percent_of_their_mean_size": 6.4}}}, {"quantity": "the Fermi level's depth into the conduction band, in eV", "methods_and_checks": ["Plane-wave PAW calculations in VASP 6.6.1 (our patched build) of ordered supercells with the undoped lattice, on r²SCAN's structures (with rVV10 in a layered host), with no spin–orbit coupling. Our own script unfolds their bands onto the host's. The rise of the absorption edge, or of the Fermi level over the valence edge, missed our check: for 10 donors in oxides and GaN, HSE06's was always above the measured one, by a median of 0.24 eV, or 82%, and the meta-GGAs' by 0.23 to 0.29 eV. It had the right order in 39 of the 41 pairs of one lab's samples that differ by over 0.05 eV. Between two shapes of cell, for 120 donors and acceptors in r²SCAN, the dopant's effect on the Fermi level differed by a median of 0.006 eV (2% of its depth), and for one in ten by over 0.04 eV (9%). Its effect on the mass differed by under 4% of the mass for nine in ten."], "members": [{"member": "0.781% of the C sites (3.8×10²⁰ cm⁻³)", "note": "It takes the site C 2b, beside 4 Si (hexagonal). Another site or form lies close, and the other methods might prefer it.", "r²SCAN": 0.192, "TASK": 0.23, "LAK": 0.182}, {"member": "1.56% of the C sites (7.6×10²⁰ cm⁻³)", "note": "It takes the site C 2a, beside 4 Si (quasi-cubic). Another site or form lies close, and the other methods might prefer it. In HSE06, r²SCAN, TASK and LAK its effect on the Fermi level is uncertain.", "HSE06": 0.29, "r²SCAN": 0.29, "TASK": 0.333, "LAK": 0.284}, {"member": "2.08% of the C sites (1.0×10²¹ cm⁻³)", "note": "It takes the site C 2a, beside 4 Si (quasi-cubic). Another site or form lies close, and the other methods might prefer it.", "HSE06": 0.351, "r²SCAN": 0.348, "TASK": 0.396, "LAK": 0.343}, {"member": "2.78% of the C sites (1.3×10²¹ cm⁻³)", "note": "It takes the site C 2b, beside 4 Si (hexagonal). Another site or form lies close, and the other methods might prefer it.", "HSE06": 0.324, "r²SCAN": 0.325, "TASK": 0.379, "LAK": 0.313}], "agreement": {"margin": 0.03, "all methods": {"on_each_member's_sign": {"agree": 4, "disagree": 0}, "on_each_pair's_order": {"agree": 4, "disagree": 0, "too_close_to_tell": 2}}, "TASK against r²SCAN": {"on_each_member's_sign": {"agree": 4, "disagree": 0}, "on_each_pair's_order": {"agree": 5, "disagree": 0, "too_close_to_tell": 1}, "mean_difference": 0.0458, "mean_absolute_difference_as_percent_of_the_mean_size": 15.8, "mean_absolute_difference_in_changes_between_members_as_percent_of_their_mean_size": 10.5}, "LAK against r²SCAN": {"on_each_member's_sign": {"agree": 4, "disagree": 0}, "on_each_pair's_order": {"agree": 4, "disagree": 0, "too_close_to_tell": 2}, "mean_difference": -0.00825, "mean_absolute_difference_as_percent_of_the_mean_size": 2.9, "mean_absolute_difference_in_changes_between_members_as_percent_of_their_mean_size": 5.0}, "HSE06 against r²SCAN": {"on_each_member's_sign": {"agree": 3, "disagree": 0}, "on_each_pair's_order": {"agree": 2, "disagree": 0, "too_close_to_tell": 1}, "mean_difference": 0.000667, "mean_absolute_difference_as_percent_of_the_mean_size": 0.4, "mean_absolute_difference_in_changes_between_members_as_percent_of_their_mean_size": 6.9}}}, {"quantity": "the electrons' optical mass, in free electron masses", "methods_and_checks": ["Plane-wave PAW calculations in VASP 6.6.1 (our patched build) of ordered supercells with the undoped lattice, on r²SCAN's structures (with rVV10 in a layered host), with no spin–orbit coupling. Our own script unfolds their bands onto the host's. The masses missed our check against measured plasma energies: for 10 pairs of host and dopant, HSE06's median error was 32%, and the meta-GGAs' 19 to 34%. In HSE06, Mo in In₂O₃ got no mass, and counts as a miss. P in Ge was within 1%, Sn in In₂O₃ about 10% too light, C in GaAs 45% too heavy, and Nb in SrTiO₃ 65% too light. Two labs' masses for Al in ZnO themselves differ by a factor of 1.8. Between two shapes of cell, for 120 donors and acceptors in r²SCAN, the dopant's effect on the Fermi level differed by a median of 0.006 eV (2% of its depth), and for one in ten by over 0.04 eV (9%). Its effect on the mass differed by under 4% of the mass for nine in ten."], "members": [{"member": "0.781% of the C sites (3.8×10²⁰ cm⁻³)", "note": "It takes the site C 2b, beside 4 Si (hexagonal). Another site or form lies close, and the other methods might prefer it.", "r²SCAN": 0.427, "TASK": 0.404, "LAK": 0.443}, {"member": "1.56% of the C sites (7.6×10²⁰ cm⁻³)", "note": "It takes the site C 2a, beside 4 Si (quasi-cubic). Another site or form lies close, and the other methods might prefer it. In HSE06, r²SCAN, TASK and LAK its effect on the Fermi level is uncertain.", "HSE06": 0.408, "r²SCAN": 0.421, "TASK": 0.403, "LAK": 0.434}, {"member": "2.08% of the C sites (1.0×10²¹ cm⁻³)", "note": "It takes the site C 2a, beside 4 Si (quasi-cubic). Another site or form lies close, and the other methods might prefer it.", "HSE06": 0.409, "r²SCAN": 0.423, "TASK": 0.397, "LAK": 0.435}, {"member": "2.78% of the C sites (1.3×10²¹ cm⁻³)", "note": "It takes the site C 2b, beside 4 Si (hexagonal). Another site or form lies close, and the other methods might prefer it.", "HSE06": 0.446, "r²SCAN": 0.462, "TASK": 0.444, "LAK": 0.475}], "agreement": {"margin": 0.04, "all methods": {"on_each_member's_sign": {"agree": 4, "disagree": 0}, "on_each_pair's_order": {"agree": 0, "disagree": 0, "too_close_to_tell": 6}}, "TASK against r²SCAN": {"on_each_member's_sign": {"agree": 4, "disagree": 0}, "on_each_pair's_order": {"agree": 1, "disagree": 0, "too_close_to_tell": 5}, "mean_difference": -0.0212, "mean_absolute_difference_as_percent_of_the_mean_size": 4.9, "mean_absolute_difference_in_changes_between_members_as_percent_of_their_mean_size": null}, "LAK against r²SCAN": {"on_each_member's_sign": {"agree": 4, "disagree": 0}, "on_each_pair's_order": {"agree": 1, "disagree": 0, "too_close_to_tell": 5}, "mean_difference": 0.0135, "mean_absolute_difference_as_percent_of_the_mean_size": 3.1, "mean_absolute_difference_in_changes_between_members_as_percent_of_their_mean_size": null}, "HSE06 against r²SCAN": {"on_each_member's_sign": {"agree": 3, "disagree": 0}, "on_each_pair's_order": {"agree": 0, "disagree": 0, "too_close_to_tell": 3}, "mean_difference": -0.0143, "mean_absolute_difference_as_percent_of_the_mean_size": 3.3, "mean_absolute_difference_in_changes_between_members_as_percent_of_their_mean_size": null}}}, {"quantity": "the electrons' optical mass over that of the undoped host's rigid bands with as many, less one, in %", "methods_and_checks": ["Plane-wave PAW calculations in VASP 6.6.1 (our patched build) of ordered supercells with the undoped lattice, on r²SCAN's structures (with rVV10 in a layered host), with no spin–orbit coupling. Our own script unfolds their bands onto the host's. Between two shapes of cell, for 120 donors and acceptors in r²SCAN, the dopant's effect on the Fermi level differed by a median of 0.006 eV (2% of its depth), and for one in ten by over 0.04 eV (9%). Its effect on the mass differed by under 4% of the mass for nine in ten."], "members": [{"member": "0.781% of the C sites (3.8×10²⁰ cm⁻³)", "note": "It takes the site C 2b, beside 4 Si (hexagonal). Another site or form lies close, and the other methods might prefer it.", "r²SCAN": 5.0, "TASK": 4.0, "LAK": 5.0}, {"member": "1.56% of the C sites (7.6×10²⁰ cm⁻³)", "note": "It takes the site C 2a, beside 4 Si (quasi-cubic). Another site or form lies close, and the other methods might prefer it. In HSE06, r²SCAN, TASK and LAK its effect on the Fermi level is uncertain.", "HSE06": -1.0, "r²SCAN": 0.0, "TASK": -1.0, "LAK": 1.0}, {"member": "2.08% of the C sites (1.0×10²¹ cm⁻³)", "note": "It takes the site C 2a, beside 4 Si (quasi-cubic). Another site or form lies close, and the other methods might prefer it.", "HSE06": -3.0, "r²SCAN": -1.0, "TASK": -5.0, "LAK": -2.0}, {"member": "2.78% of the C sites (1.3×10²¹ cm⁻³)", "note": "It takes the site C 2b, beside 4 Si (hexagonal). Another site or form lies close, and the other methods might prefer it.", "HSE06": 3.0, "r²SCAN": 4.0, "TASK": 4.0, "LAK": 4.0}], "agreement": {"margin": 8.0, "all methods": {"on_each_member's_sign": {"agree": 0, "disagree": 0, "too_close_to_tell": 4}, "on_each_pair's_order": {"agree": 0, "disagree": 0, "too_close_to_tell": 6}}, "TASK against r²SCAN": {"on_each_member's_sign": {"agree": 0, "disagree": 0, "too_close_to_tell": 4}, "on_each_pair's_order": {"agree": 0, "disagree": 0, "too_close_to_tell": 6}, "mean_difference": -1.5, "mean_absolute_difference_as_percent_of_the_mean_size": null, "mean_absolute_difference_in_changes_between_members_as_percent_of_their_mean_size": null}, "LAK against r²SCAN": {"on_each_member's_sign": {"agree": 0, "disagree": 0, "too_close_to_tell": 4}, "on_each_pair's_order": {"agree": 0, "disagree": 0, "too_close_to_tell": 6}, "mean_difference": 0.0, "mean_absolute_difference_as_percent_of_the_mean_size": null, "mean_absolute_difference_in_changes_between_members_as_percent_of_their_mean_size": null}, "HSE06 against r²SCAN": {"on_each_member's_sign": {"agree": 0, "disagree": 0, "too_close_to_tell": 3}, "on_each_pair's_order": {"agree": 0, "disagree": 0, "too_close_to_tell": 3}, "mean_difference": -1.33, "mean_absolute_difference_as_percent_of_the_mean_size": null, "mean_absolute_difference_in_changes_between_members_as_percent_of_their_mean_size": null}}}, {"quantity": "the lattice's mean linear strain over the dopants' density, in Å³", "methods_and_checks": ["r²SCAN in VASP 6.6.1 (our patched build): the stress of an ordered supercell, relaxed at the undoped lattice, over the host's stiffness. Against measured lattices, for 17 dopants in Si, Ge, diamond, GaAs, GaSb and two oxides, the median error in the strain over the dopants' density was 0.25 Å³, or 9%, with every sign right, which passed our check. In those oxides, Nb's in SrTiO₃ was 1% too large, and Sn's in In₂O₃ 37% too small. It has no layered host."], "members": [{"member": "0.781% of the C sites (3.8×10²⁰ cm⁻³)", "note": "It takes the site C 2b, beside 4 Si (hexagonal). Another site or form lies close, and the other methods might prefer it.", "r²SCAN": -0.72}, {"member": "1.56% of the C sites (7.6×10²⁰ cm⁻³)", "note": "It takes the site C 2a, beside 4 Si (quasi-cubic). Another site or form lies close, and the other methods might prefer it. In HSE06, r²SCAN, TASK and LAK its effect on the Fermi level is uncertain.", "r²SCAN": -0.68}, {"member": "2.08% of the C sites (1.0×10²¹ cm⁻³)", "note": "It takes the site C 2a, beside 4 Si (quasi-cubic). Another site or form lies close, and the other methods might prefer it.", "r²SCAN": -0.68}, {"member": "2.78% of the C sites (1.3×10²¹ cm⁻³)", "note": "It takes the site C 2b, beside 4 Si (hexagonal). Another site or form lies close, and the other methods might prefer it.", "r²SCAN": -0.7}, {"member": "6.25% of the C sites (3.0×10²¹ cm⁻³)", "note": "It takes the site C 2a, beside 4 Si (quasi-cubic). Another site or form lies close, and the other methods might prefer it. In HSE06, r²SCAN, TASK and LAK a band edge isn't well defined.", "r²SCAN": -0.58}]}]}